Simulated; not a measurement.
{"formula": "Mg4Ga2Al5", "space_group": "P2/m", "property": "Bader charges", "method": {"name": "r²SCAN, with Bader's analysis of the density", "program": "our DFT code", "known_error": "In our tests on over 100 crystals, our DFT code's and VASP's mean charges of an element differed by 0.01 e in the median, and by about 0.3 e at most, in perchlorates, where our DFT code's match a calculation with all the electrons."}, "notes": ["A Bader charge is not an oxidation state: in a salt it's usually smaller, and in an alloy it also counts how the atoms share the space.", "Our own script averages the atoms' charges, and gives any maximum of the density on a bond between two like atoms of a non-metal or metalloid to those atoms.", "Electrons between the atoms, as in an electride, count as an atom's unless the density has a maximum there."], "values": {"mean_charges_e": {"Mg": 1.53, "Ga": -1.33, "Al": -0.7}, "mean_basin_volumes_Å3": {"Mg": 6.5, "Ga": 26.3, "Al": 24.6}}, "structure": {"cell": {"a": 7.161, "b": 2.994, "c": 9.423, "beta": 94.23}, "sites": [["Mg", "2m", 0.2115, 0, 0.5541], ["Mg", "2m", 0.3391, 0, 0.1057], ["Ga", "2n", 0.4414, 0.5, 0.3626], ["Al", "1b", 0, 0.5, 0], ["Al", "2n", 0.0676, 0.5, 0.2899], ["Al", "2n", 0.2978, 0.5, 0.8311]], "relaxed_in": "r²SCAN", "starting_structure": "a calculated one from the Alexandria database"}, "ground_state": {"method": "r²SCAN", "program": "our DFT code", "energy_above_hull_meV_per_atom": 72, "magnetic_order": "none"}, "run_times": {"this_property": ["Our DFT code, r²SCAN single point with Bader charges (11 atoms, 440 k-points): 11 s on 16 vCPUs (AMD EPYC)."]}}